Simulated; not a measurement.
{"formula": "Rh2O3", "space_group": "R-3c", "property": "the band gap in the modified Becke–Johnson potential, a semilocal stand-in for a hybrid", "method": {"name": "the mBJ potential, starting from the crystal as relaxed in r²SCAN", "program": "VASP 6.6.1", "run_in": "mBJ", "in_general": "Tran and Blaha's potential (2009) is made for gaps. It is self-consistent on the ground state's structure and magnetic order, without spin–orbit coupling. In our tests against measured gaps, it erred by 0.2 eV without bias for 29 common s–p semiconductors, where r²SCAN was 0.55 too low. mBJ averaged 0.7 too low for wide-gap insulators, 0.4 for empty d shells and 1.3 for copper(I). Open d shells can be far off. VASP gives the potential and its levels, and our own scripts find the band edges.", "caveats": ["The authors of mBJ fitted its two parameters to the measured band gaps of 23 solids, and this crystal may have been among them."]}, "values": {"band_gap_in_mBJ_in_eV": 1.93, "excess_of_the_least_direct_gap_over_the_band_gap_in_mBJ_in_eV": 0.16}, "structure": {"cell": {"a": 5.139, "c": 13.879}, "sites": [["Rh", "12c", 0, 0, 0.151], ["O", "18e", 0.2998, 0, 0.25]], "relaxed_in": "r²SCAN", "starting_structure": "a calculated one from the Materials Project"}, "notes_on_the_results": {"notes": ["Band gap in mBJ, by VASP, on the structure that r²SCAN gave: 1.93 eV, indirect, from Γ to the zone-boundary point k = (0, 0.5, 1). The least direct gap is 2.08 eV, at a point near k = (0, 0.21, 0.3). Here k is in the reciprocal axes of the conventional cell.", "The potential's strength c, which follows from the cell's mean of |∇ρ|/ρ, is 1.43. Becke and Johnson's own potential has c = 1.", "Band gap in r²SCAN itself, by our DFT code in the ground state: 0.98 eV, indirect, from Γ to the zone-boundary point k = (0, 0.5, 1)."]}, "run_times": {"this_calculation": ["VASP, mBJ ground state and band-edge search (10 atoms, 6×6×6 k-mesh): 85 s on 16 vCPUs (Intel Xeon)."]}}